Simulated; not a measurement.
{"formula": "C16H12CdN6O4", "space_group": "C2/c", "property": "spin–orbit splittings at the band edges", "method": {"name": "r²SCAN with spin–orbit coupling", "program": "dft", "known_error": "In our tests on 11 semiconductors with no atom heavier than tellurium, r²SCAN's split-off energies were typically 5% under the measured ones (in Carrier and Wei, arXiv:cond-mat/0403409), while its gaps are usually too narrow, and its spin splittings have had only one test against measurement (Sakano et al., arXiv:1205.3005)."}, "notes": ["The bands, and so the gap, were made self-consistent with spin–orbit coupling, with no atom moved.", "The crystal has an inversion, which with time reversal keeps every level twofold, so no band's spins are split.", "Coordinates of k are in the reciprocal axes of the conventional cell.", "The remaining notes are on the crystal's structure and ground state.", "The gap in r²SCAN+rVV10 is typically 20 to 30% too narrow, by our tests."], "structure": {"cell": {"a": 24.046, "b": 9.487, "c": 6.908, "beta": 102.77}, "sites": [["Cd", "4e", 0, 0.0771, 0.25], ["C", "8f", 0.0493, 0.3313, 0.971], ["C", "8f", 0.0923, 0.3131, 0.1614], ["C", "8f", 0.0969, 0.1285, 0.6268], ["C", "8f", 0.1138, 0.2173, 0.4773], ["C", "8f", 0.1458, 0.3788, 0.1948], ["C", "8f", 0.1664, 0.2854, 0.5231], ["C", "8f", 0.183, 0.3659, 0.3764], ["C", "8f", 0.2015, 0.2738, 0.7229], ["O", "8f", 0.0471, 0.0696, 0.5832], ["O", "8f", 0.2464, 0.3425, 0.7814], ["N", "8f", 0.0773, 0.2329, 0.3003], ["N", "8f", 0.1308, 0.1113, 0.802], ["N", "8f", 0.1812, 0.1833, 0.842], ["H", "8f", 0.0392, 0.2295, 0.898], ["H", "8f", 0.0096, 0.3732, 0.9999], ["H", "8f", 0.065, 0.402, 0.8706], ["H", "8f", 0.1573, 0.4389, 0.0767], ["H", "8f", 0.2055, 0.1694, 0.9838], ["H", "8f", 0.224, 0.4189, 0.4076]], "relaxed_in": "r²SCAN+rVV10", "starting_structure": "a measured one from the Crystallography Open Database"}, "values": {"r²SCAN_gap_without_the_coupling_eV": 2.3, "r²SCAN_gap_with_the_coupling_eV": 2.3, "valence_top_at": "near k = (0.19, 0.31, 0.27)", "conduction_bottom_at": "near k = (0.67, 0, −0.08)", "valence_spin_splitting_meV": 0, "valence_spin_splitting_coefficient_α_eV_Å": 0, "conduction_spin_splitting_meV": 0, "conduction_spin_splitting_coefficient_α_eV_Å": 0}, "ground_state": {"method": "r²SCAN+rVV10", "program": "dft", "energy_above_hull_meV_per_atom": 205, "magnetic_order": "none"}, "notes_on_the_results": {"notes": ["Without the coupling, neither edge is a threefold level that lies clear of the other bands, so no split-off energy is given."]}, "run_times": {"this_property": ["r²SCAN single point, 2 runs (78 atoms): 9 s (15 k-points) and 18 s (60 k-points) on 16 vCPUs (AMD EPYC).", "r²SCAN single point with band energies, 3 runs (78 atoms, 15 k-points): from 22 s (bands at 26 k-points) to 33 s (bands at 55 k-points) on 16 vCPUs (AMD EPYC), summing to 81 s.", "r²SCAN+SOC single point with band energies (78 atoms, 15 k-points, with a search for the band edges over many further k-points): 44 s on 16 vCPUs (AMD EPYC).", "Together these used 41 vCPU-minutes."]}}